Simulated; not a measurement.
{"formula": "Zr5Zn3", "space_group": "I4/mcm", "property": "a calculation that gave no result", "of": {"calculation": "magnetocrystalline anisotropy", "settings": {"functional": "r2SCAN", "self-consistent": false}}, "method": {"name": "magnetocrystalline anisotropy, for the crystal as relaxed in r²SCAN", "program": "dft"}, "notes": ["The remaining notes are on the crystal's structure and ground state.", "r²SCAN can give a metal moments that are too large, or that the real one lacks, and can choose the wrong order."], "caution": "The crystal's structure or ground state is in some doubt; see the notes after the results.", "structure": {"cell": {"a": 11.013, "c": 5.238}, "sites": [["Zr", "4b", 0, 0.5, 0.25], ["Zr", "16k", 0.0824, 0.2185, 0], ["Zn", "4a", 0, 0, 0.25], ["Zn", "8h", 0.1629, 0.6629, 0]], "relaxed_in": "r²SCAN", "starting_structure": "a calculated one from the Alexandria database"}, "ground_state": {"method": "r²SCAN", "program": "dft", "energy_above_hull_meV_per_atom": 30, "magnetic_order": "ferromagnetic"}, "notes_on_the_results": {"notes": ["The anisotropy is not settled, since the spins' response to spin–orbit coupling could not be solved.", "The remaining notes are on the crystal's structure and ground state.", "Another structure of this formula, one from Alexandria in space group P4/mmm, lies 16 meV per atom below the crystal."]}, "run_times": {"this_calculation": ["r²SCAN single point with force-theorem magnetic anisotropy, stopped by an error (16 atoms, 192 k-points, spin-polarised): 89 s on 16 vCPUs (Intel Xeon)."]}}